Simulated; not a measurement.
{"series": "Sn adatoms on faces of Ag", "what_changes": "the face", "about": "These values are gathered from the members' own records, and the series may have further members that aren't given here. A pair of members is compared in the methods that have both. The methods disagree on it if two put it in opposite orders, each by more than any stated margin, and it's otherwise too close to tell if one is within that margin. Signs are counted likewise. A percentage is null where the mean size is within the margin. Agreement between methods doesn't show that they're right.", "quantities": [{"quantity": "barrier for hopping, in the easiest direction, in eV", "methods_and_checks": ["Plane-wave PAW in the DFT code. Sites and paths were searched on a learned potential that was corrected to each member's first method, and were converged in every semilocal one, while any hybrid's values are single points. A barrier for hopping is the highest saddle on the lowest route that was found from the adatom's lowest site to a copy of it, less that site's energy. On flat faces, mostly of metals, r²SCAN+rVV10's barriers have a median error of 26% against 87 measurements, which misses our mark of 20%."], "members": [{"member": "Ag(100)", "r²SCAN+rVV10": 0.612, "PBEsol": 0.626, "RPBE": 0.525}, {"member": "Ag(110)", "r²SCAN+rVV10": 0.284, "PBEsol": 0.305, "RPBE": 0.235}, {"member": "Ag(111)", "r²SCAN+rVV10": 0.057, "PBEsol": 0.068, "RPBE": 0.04}], "agreement": {"margin": 0.02, "all methods": {"on_each_member's_sign": {"agree": 3, "disagree": 0}, "on_each_pair's_order": {"agree": 3, "disagree": 0}}, "PBEsol against r²SCAN+rVV10": {"on_each_member's_sign": {"agree": 3, "disagree": 0}, "on_each_pair's_order": {"agree": 3, "disagree": 0}, "mean_difference": 0.0153, "mean_absolute_difference_as_percent_of_the_mean_size": 4.8, "mean_absolute_difference_in_changes_between_members_as_percent_of_their_mean_size": 1.8}, "RPBE against r²SCAN+rVV10": {"on_each_member's_sign": {"agree": 3, "disagree": 0}, "on_each_pair's_order": {"agree": 3, "disagree": 0}, "mean_difference": -0.051, "mean_absolute_difference_as_percent_of_the_mean_size": 16.1, "mean_absolute_difference_in_changes_between_members_as_percent_of_their_mean_size": 12.6}}}, {"quantity": "barrier for exchange with a surface atom, in eV", "methods_and_checks": ["Plane-wave PAW in the DFT code. Sites and paths were searched on a learned potential that was corrected to each member's first method, and were converged in every semilocal one, while any hybrid's values are single points. In an exchange the adatom takes a surface atom's place, and that atom becomes the adatom. On flat faces, mostly of metals, r²SCAN+rVV10's barriers have a median error of 26% against 87 measurements, which misses our mark of 20%."], "members": [{"member": "Ag(100)", "r²SCAN+rVV10": 0.583, "PBEsol": 0.612, "RPBE": 0.419}, {"member": "Ag(110)", "r²SCAN+rVV10": 0.285, "PBEsol": 0.317, "RPBE": 0.226}], "agreement": {"margin": 0.02, "all methods": {"on_each_member's_sign": {"agree": 2, "disagree": 0}, "on_each_pair's_order": {"agree": 1, "disagree": 0}}, "PBEsol against r²SCAN+rVV10": {"on_each_member's_sign": {"agree": 2, "disagree": 0}, "on_each_pair's_order": {"agree": 1, "disagree": 0}, "mean_difference": 0.0305, "mean_absolute_difference_as_percent_of_the_mean_size": 7.0, "mean_absolute_difference_in_changes_between_members_as_percent_of_their_mean_size": 1.0}, "RPBE against r²SCAN+rVV10": {"on_each_member's_sign": {"agree": 2, "disagree": 0}, "on_each_pair's_order": {"agree": 1, "disagree": 0}, "mean_difference": -0.111, "mean_absolute_difference_as_percent_of_the_mean_size": 25.7, "mean_absolute_difference_in_changes_between_members_as_percent_of_their_mean_size": 35.2}}}, {"quantity": "adsorption energy, in eV", "methods_and_checks": ["Plane-wave PAW in the DFT code. Sites and paths were searched on a learned potential that was corrected to each member's first method, and were converged in every semilocal one, while any hybrid's values are single points. An adsorption energy is from the clean slab and the free atom, and is negative where the atom binds. Against 26 measured adsorption energies of metal atoms, nearly all on metals, r²SCAN+rVV10's median error is 26% (0.53 eV; always guessing the measured median gives 15%), and it binds too strongly in 21. That misses our mark of 10%."], "members": [{"member": "Ag(100)", "r²SCAN+rVV10": -3.513, "PBEsol": -3.713, "RPBE": -2.76}, {"member": "Ag(110)", "r²SCAN+rVV10": -3.848, "PBEsol": -4.046, "RPBE": -2.957}, {"member": "Ag(111)", "r²SCAN+rVV10": -2.961, "PBEsol": -3.188, "RPBE": -2.245}], "agreement": {"margin": 0.02, "all methods": {"on_each_member's_sign": {"agree": 3, "disagree": 0}, "on_each_pair's_order": {"agree": 3, "disagree": 0}}, "PBEsol against r²SCAN+rVV10": {"on_each_member's_sign": {"agree": 3, "disagree": 0}, "on_each_pair's_order": {"agree": 3, "disagree": 0}, "mean_difference": -0.208, "mean_absolute_difference_as_percent_of_the_mean_size": 6.1, "mean_absolute_difference_in_changes_between_members_as_percent_of_their_mean_size": 3.3}, "RPBE against r²SCAN+rVV10": {"on_each_member's_sign": {"agree": 3, "disagree": 0}, "on_each_pair's_order": {"agree": 3, "disagree": 0}, "mean_difference": 0.787, "mean_absolute_difference_as_percent_of_the_mean_size": 22.9, "mean_absolute_difference_in_changes_between_members_as_percent_of_their_mean_size": 19.7}}}]}